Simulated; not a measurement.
{"formula": "C13H18N4O2", "space_group": "P-1", "property": "orbital make-up of the electronic states", "method": {"name": "r²SCAN+rVV10, with Löwdin's projections of the states", "program": "our DFT code", "known_error": "In our tests on 61 crystals, our DFT code and VASP agreed within 0.05 eV on a centre and 1 point on a share nine times in ten, but another choice of orbitals often changes a share by 10 to 60% of itself, and typically moves a centre by 0.1 eV, or by 0.3 for an early metal's d and 0.7 for a metal's p."}, "notes": ["Our DFT code projects the states on free atoms' orbitals, made orthogonal by Löwdin's method, and our own script averages over energy, so counts and shares are approximate.", "A shell's centre is the mean energy of the middle 80% of its filled states, over all its element's atoms, and its marks are the means around their 10% and 90% points. Its count includes its share of the bonds, so a formally empty shell has one too.", "What a shell has below the lowest energy that is counted, as in the 2s bands of N, O and F, is left out, so its count can be short.", "Energies are from the valence-band top, and states are counted down to −12 eV. A shell may have gaps between its marks, so its centre is a mean and needn't be a level. Weight in a distant band can pull a mark far out, and the centre too.", "The shares of the highest filled and the lowest empty state are means over any states that are degenerate with them. Those within 0.3 eV can differ, since a flatter band nearby can outweigh that state.", "The rest of the states lies in shells that aren't named, such as most elements' outer s, or in no orbital, as between the atoms.", "The remaining notes are on the crystal's structure and ground state.", "In a crystal of molecules, the gap in r²SCAN+rVV10 was typically 35 to 45% narrower than by G₀W₀ in our tests."], "values": {"filled_shells": {"C 2p": {"electrons_per_atom": 2.8, "centre_eV": -5.28, "lower_mark_eV": -8.8, "upper_mark_eV": -1.6}, "H 1s": {"electrons_per_atom": 0.7, "centre_eV": -5.49, "lower_mark_eV": -9.3, "upper_mark_eV": -3.2}, "O 2p": {"electrons_per_atom": 4.5, "centre_eV": -4.58, "lower_mark_eV": -8.7, "upper_mark_eV": -1.8}, "N 2p": {"electrons_per_atom": 3.2, "centre_eV": -4.5, "lower_mark_eV": -9.7, "upper_mark_eV": -0.6}}, "shares_within_0.3_eV_of_the_valence_band_top_percent": {"N 2p": 48, "C 2p": 46, "H 1s": 4, "O 2p": 1, "the rest": 1}, "shares_within_0.3_eV_of_the_conduction_band_bottom_percent": {"C 2p": 40, "N 2p": 39, "O 2p": 10, "H 1s": 5, "the rest": 6}, "shares_of_the_highest_filled_state_percent": {"C 2p": 48, "N 2p": 47, "H 1s": 3, "O 2p": 1, "the rest": 1}, "shares_of_the_lowest_empty_state_percent": {"C 2p": 41, "N 2p": 33, "O 2p": 13, "H 1s": 7, "the rest": 6}}, "structure": {"cell": {"a": 7.64, "b": 9.395, "c": 9.617, "alpha": 71.02, "beta": 76.61, "gamma": 75.51}, "sites": [["C", "2i", 0.0225, 0.0774, 0.2877], ["C", "2i", 0.0069, 0.3119, 0.6255], ["C", "2i", 0.1107, 0.7074, 0.236], ["C", "2i", 0.1772, 0.2304, 0.6582], ["C", "2i", 0.2226, 0.0337, 0.3007], ["C", "2i", 0.2234, 0.7151, 0.6989], ["C", "2i", 0.2317, 0.421, 1.0116], ["C", "2i", 0.2775, 0.5549, 0.6792], ["C", "2i", 0.2916, 0.0662, 0.8948], ["C", "2i", 0.306, 0.651, 0.2036], ["C", "2i", 0.3566, 0.2057, 0.5609], ["C", "2i", 0.4086, 0.4028, 0.9097], ["C", "2i", 0.4181, 0.6723, 0.0625], ["H", "2i", -0.0017, 0.0849, 0.1777], ["H", "2i", 0.0257, 0.6247, 0.4835], ["H", "2i", 0.0563, 1.0032, 0.6289], ["H", "2i", 0.1389, 0.3553, 0.9996], ["H", "2i", 0.1576, 0.5004, 0.7162], ["H", "2i", 0.1623, 0.5409, 0.991], ["H", "2i", 0.2438, 0.0264, 0.4114], ["H", "2i", 0.2213, -0.0045, 0.9952], ["H", "2i", 0.2774, 0.9215, 0.2813], ["H", "2i", 0.2552, 0.3812, 0.1266], ["H", "2i", 0.3002, 0.1162, 0.2186], ["H", "2i", 0.324, 0.5632, 0.5605], ["H", "2i", 0.3443, 0.2652, 0.4449], ["H", "2i", 0.3737, 0.1299, 0.923], ["H", "2i", 0.3809, -0.008, 0.8302], ["H", "2i", 0.3778, 0.7299, 0.9548], ["H", "2i", 0.4086, 0.0835, 0.5719], ["H", "2i", 0.4595, 0.2494, 0.5895], ["O", "2i", 0.0469, 0.7715, 0.6888], ["O", "2i", 0.3257, 0.7826, 0.7205], ["N", "2i", 0.0193, 0.7951, 0.1244], ["N", "2i", 0.1547, 0.1685, 0.8083], ["N", "2i", 0.4033, 0.5687, 0.3126], ["N", "2i", 0.4231, 0.4619, 0.7592]], "relaxed_in": "r²SCAN+rVV10", "starting_structure": "a measured one from the Crystallography Open Database"}, "ground_state": {"method": "r²SCAN+rVV10", "program": "our DFT code", "energy_above_hull_meV_per_atom": 189, "magnetic_order": "none"}, "notes_on_the_results": {"notes": ["The remaining notes are on the crystal's structure and ground state.", "Its volume ends 8% smaller than in the measured structure from which it began. The calculation leaves out thermal and zero-point expansion."]}, "run_times": {"this_property": ["Our DFT code, r²SCAN+rVV10 single point with density of states (74 atoms, 36 k-points, 392-point k-mesh for the density of states): 3.3 min on 16 vCPUs (AMD EPYC)."]}}